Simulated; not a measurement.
{"formula": "AgCu2AsS4", "space_group": "I-42m", "property": "Seebeck coefficient against doping and temperature", "of": {"carriers": "holes"}, "method": {"name": "Boltzmann equation at a constant relaxation time, on r²SCAN's bands with spin–orbit coupling", "program": "The DFT code and BoltzTraP2 26.3.1", "known_error": "In our tests on 18 doped crystals with gaps under 1 eV in r²SCAN, it missed 76 measured coefficients by 24 μV/K in the median, and nine in ten by under 100."}, "notes": ["BoltzTraP2 interpolated the bands from 198 k-points that symmetry leaves distinct, and misses further points near the edges by about 1 meV.", "The undoped values hang on the gap, and the coefficient above all on the assumption that electrons and holes have the same relaxation time. At 300 K they hold only for a perfect crystal, since a real one's defects can outnumber so few carriers.", "Each mass is that of one parabolic band with as many holes and the same conductivity or Seebeck coefficient. Those are of the holes alone, and count the undoped crystal's own among them.", "The values without an axis are for grains of all orientations side by side.", "While one sign of carrier conducts, the coefficient depends on how the relaxation time changes with energy, and not on its length. The second set of values has scattering in proportion to the density of states, which in doped crystals missed measurements by more, nearly always falling short, and sometimes had the wrong sign.", "Doping only moves the Fermi level in the static crystal's bands, which is crude at 10²¹ per cm³. Phonon drag and polarons are left out, and whether the crystal can be so doped or so heated isn't calculated.", "The remaining notes are on the crystal's structure and ground state.", "r²SCAN puts Cu's and Ag's filled d levels too high, so such a compound's gap is typically 0.6 to 1.1 eV too narrow, and can close."], "caution": "Some of these results are doubtful; see the notes after them.", "structure": {"cell": {"a": 5.53, "c": 10.172}, "sites": [["Ag", "2a", 0, 0, 0], ["Cu", "4d", 0, 0.5, 0.25], ["As", "2b", 0, 0, 0.5], ["S", "8i", 0.2265, 0.2265, 0.3661]], "relaxed_in": "r²SCAN", "starting_structure": "a calculated one from the Alexandria database"}, "values": {"net_doping_per_cm3": [1e+18, 1e+19, 1e+20, 1e+21], "seebeck_coefficient_microvolt_per_K": {"300 K": [498, 314, 172, 75], "600 K": [191, 455, 284, 134], "900 K": [3, 169, 338, 176]}, "seebeck_coefficient_with_scattering_by_density_of_states_microvolt_per_K": {"300 K": [346, 164, 57, 23], "600 K": [-303, 188, 144, 47], "900 K": [-203, -190, 119, 76]}, "seebeck_coefficient_by_axis_microvolt_per_K": {"a": {"300 K": [526, 336, 177, 76], "600 K": [192, 463, 290, 137], "900 K": [-18, 154, 342, 180]}, "c": {"300 K": [459, 279, 162, 72], "600 K": [191, 440, 274, 127], "900 K": [53, 203, 330, 167]}}, "conductivity_over_relaxation_time_1e18_per_ohm_m_s": {"300 K": [0.045, 0.43, 3.7, 30], "600 K": [0.076, 0.34, 3.2, 27], "900 K": [0.62, 0.65, 2.6, 22]}, "conductivity_over_relaxation_time_by_axis_1e18_per_ohm_m_s": {"a": {"300 K": [0.039, 0.39, 3.7, 30], "600 K": [0.075, 0.34, 3.2, 27], "900 K": [0.66, 0.68, 2.7, 23]}, "c": {"300 K": [0.057, 0.51, 3.7, 28], "600 K": [0.077, 0.34, 3.1, 25], "900 K": [0.55, 0.59, 2.5, 20]}}, "undoped_seebeck_coefficient_microvolt_per_K": {"300 K": -391, "600 K": -105, "900 K": -17}, "undoped_seebeck_coefficient_with_scattering_by_density_of_states_microvolt_per_K": {"300 K": -656, "600 K": -321, "900 K": -203}, "undoped_seebeck_coefficient_by_axis_microvolt_per_K": {"a": {"300 K": -389, "600 K": -113, "900 K": -38}, "c": {"300 K": -394, "600 K": -88, "900 K": 35}}, "undoped_conductivity_over_relaxation_time_1e18_per_ohm_m_s": {"300 K": 0.00045, "600 K": 0.076, "900 K": 0.62}, "undoped_conductivity_over_relaxation_time_by_axis_1e18_per_ohm_m_s": {"a": {"300 K": 0.00039, "600 K": 0.075, "900 K": 0.66}, "c": {"300 K": 0.00058, "600 K": 0.078, "900 K": 0.55}}, "undoped_carriers_of_each_sign_per_cm3": {"300 K": 2200000000000000.0, "600 K": 7.9e+17, "900 K": 1e+19}, "fermi_level_below_the_valence_band_top_eV": {"300 K": [-0.07, -0.01, 0.07, 0.2], "600 K": [-0.22, -0.11, 0.01, 0.18], "900 K": [-0.25, -0.22, -0.07, 0.13]}, "conductivity_mass_in_electron_masses": {"300 K": [0.63, 0.65, 0.76, 0.95], "600 K": [0.85, 0.85, 0.89, 1.1], "900 K": [1.1, 1.1, 1.1, 1.3]}, "seebeck_mass_in_electron_masses": {"300 K": [1.0, 1.1, 1.6, 2.6], "600 K": [1.9, 1.9, 2.1, 2.6], "900 K": [2.3, 2.3, 2.4, 2.6]}, "highest_power_factor_over_relaxation_time_1e10_W_per_m_K2_s": {"300 K": 16, "600 K": 48, "900 K": 69}, "doping_at_that_power_factor_per_cm3": {"300 K": 9e+20, "600 K": 1e+21, "900 K": 1e+21}, "seebeck_coefficient_at_that_power_factor_microvolt_per_K": {"300 K": 78, "600 K": 134, "900 K": 176}, "with_a_coefficient_of_at_least_100_microvolt_per_K": {"highest_power_factor_over_relaxation_time_1e10_W_per_m_K2_s": {"300 K": 16}, "doping_at_that_power_factor_per_cm3": {"300 K": 5e+20}, "seebeck_coefficient_at_that_power_factor_microvolt_per_K": {"300 K": 101}}, "gap_of_these_bands_eV": 0.4}, "ground_state": {"method": "r²SCAN", "program": "dft", "energy_above_hull_meV_per_atom": 21, "magnetic_order": "none"}, "notes_on_the_results": {"notes": ["The undoped crystal's own electrons and holes change the coefficient by 10 μV/K or more up to 10¹⁹ per cm³ at 600 K and up to 10²⁰ at 900 K, and the second set's often at heavier doping and lower temperature too. Those values hang on the gap, and on giving electrons and holes the same relaxation time. r²SCAN usually makes a gap too narrow. HSE06 gives these bands a gap of 1.21 eV.", "The bands have a gap of 0.40 eV, against a gap of 0.41 eV without spin–orbit coupling.", "Within 0.3 eV of their top, the valence bands have maxima at Γ (one valley), at Γ (one valley, 0.12 eV lower), at Γ (one valley, 0.14 eV lower) and at the zone-boundary point k = (0.5, 0.5, 0) (2 valleys, 0.24 eV lower). Here k is in the reciprocal axes of the conventional cell. Valleys with a barrier of under 15 meV between them count as one.", "The highest power factor is sought among the dopings of 10¹⁷ to 10²¹ per cm³ that give the coefficient the carriers' own sign, and leave the Fermi level within 0.5 eV of the gap. At 600 and 900 K it is still rising at one of those limits. At 300 K its coefficient is under 100 μV/K in size, so the carriers' own conduction of heat would leave a poor thermoelectric."]}, "run_times": {"this_property": ["r²SCAN+SOC single point with band energies, 4 runs (8 atoms, 147 k-points): from 11 s (bands at 19 k-points) to 29 s (bands at 101 k-points) on 16 vCPUs (AMD EPYC), summing to 84 s.", "BoltzTraP2, band interpolation and Boltzmann transport (8 atoms, 12 bands, 198 irreducible k-points): 11 s on 4 vCPUs (Intel Xeon).", "BoltzTraP2, band interpolation and search for valleys (8 atoms, 12 bands, 198 irreducible k-points): 11 s on 4 vCPUs (Intel Xeon).", "Together these used 24 vCPU-minutes."]}}